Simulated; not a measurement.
{"formula": "KNa2LiFe2Ti2Si8O24", "space_group": "Cc", "property": "band gap", "method": {"name": "HSE06, without phonons or spin–orbit coupling", "program": "dft", "known_error": "In our tests on 44 magnetic insulators of 3d metals, HSE06 missed the measured gap, mostly an edge of absorption, by 0.7 eV on average, and was usually too wide."}, "notes": ["Excitations within a partly filled d shell can absorb light far below this gap.", "Coordinates of k are in the reciprocal axes of the conventional cell.", "The remaining notes are on the crystal's structure and ground state.", "r²SCAN+U can choose the wrong magnetic order, or give one to a crystal that really has none."], "caution": "The crystal's structure or ground state is in some doubt; see the notes after the results.", "values": {"band_gap_eV": 2.53, "gap_type": "direct", "valence_top_at": "zone-boundary point k = (0, 0, 0.5)", "conduction_bottom_at": "zone-boundary point k = (0, 0, 0.5)", "least_direct_gap_eV": 2.53, "sizes_of_the_largest_moments_within_atomic_spheres_μB": {"Fe": 3.4}}, "structure": {"cell": {"a": 16.48, "b": 12.517, "c": 9.996, "beta": 115.67}, "sites": [["K", "4a", 0.0001, 0.0801, -0.0001], ["Na", "4a", 0.2348, 0.2001, 0.4423], ["Na", "4a", 0.2599, 0.2983, 0.0469], ["Li", "4a", 0.496, 0.0651, 0.9909], ["Fe", "4a", 0.0885, 0.4407, 0.8651], ["Fe", "4a", 0.338, 0.1823, 0.8486], ["Ti", "4a", 0.1568, 0.3254, 0.6479], ["Ti", "4a", 0.4114, 0.052, 0.6358], ["Si", "4a", 0.0221, 0.2297, 0.3353], ["Si", "4a", 0.1052, 0.3502, 0.1708], ["Si", "4a", 0.143, 0.0955, 0.808], ["Si", "4a", 0.2294, 0.0264, 0.1402], ["Si", "4a", 0.2706, 0.4757, 0.3599], ["Si", "4a", 0.3534, 0.407, 0.6893], ["Si", "4a", 0.3936, 0.148, 0.3333], ["Si", "4a", 0.475, 0.2732, 0.1656], ["O", "4a", 0.0351, 0.1166, 0.7238], ["O", "4a", 0.0425, 0.4493, 0.178], ["O", "4a", 0.0438, 0.3243, 0.6773], ["O", "4a", 0.073, 0.2405, 0.2249], ["O", "4a", 0.104, 0.2135, 0.4993], ["O", "4a", 0.1106, 0.3301, 0.0182], ["O", "4a", 0.1284, 0.432, 0.5267], ["O", "4a", 0.1592, 0.0515, 0.9711], ["O", "4a", 0.1667, 0.0053, 0.2265], ["O", "4a", 0.2027, 0.1976, 0.816], ["O", "4a", 0.2097, 0.3682, 0.3001], ["O", "4a", 0.2097, 0.4204, 0.841], ["O", "4a", 0.2855, 0.3095, 0.6715], ["O", "4a", 0.2867, 0.1354, 0.2105], ["O", "4a", 0.2941, 0.0738, 0.6531], ["O", "4a", 0.3328, 0.4901, 0.2707], ["O", "4a", 0.3422, 0.4503, 0.5289], ["O", "4a", 0.3762, 0.051, 0.0084], ["O", "4a", 0.3911, 0.1666, 0.4915], ["O", "4a", 0.3929, 0.2902, 0.0074], ["O", "4a", 0.4308, 0.255, 0.2851], ["O", "4a", 0.4487, 0.0442, 0.3213], ["O", "4a", 0.4575, 0.1694, 0.816], ["O", "4a", 0.46, 0.3788, 0.7794]], "relaxed_in": "r²SCAN+U (U = 2.5 eV on Fe and 1.4 eV on Ti)", "starting_structure": "a measured one from the Crystallography Open Database"}, "ground_state": {"method": "r²SCAN+U", "program": "dft", "energy_above_hull_meV_per_atom": 0, "band_gap_eV": 1.89, "magnetic_order": "ferromagnetic", "kind_of_order_is_decided_in_this_method": false}, "notes_on_the_results": {"notes": ["Both edges belong to the minority spin.", "The valence bands are as high at the zone-boundary point k = (1, 0, 0), to within 0.01 eV.", "The remaining notes are on the crystal's structure and ground state.", "The magnetic order is undecided, since the lowest states are too close to rank with confidence."]}, "run_times": {"this_property": ["HSE06 single point with band energies (80 atoms, 6 k-points, bands at 6 k-points, spin-polarised): 5.2 min on 32 vCPUs (Intel Xeon)."]}}